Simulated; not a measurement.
{"formula": "Ba2Zn2P2O", "space_group": "C2/m", "property": "Seebeck coefficient against doping and temperature", "of": {"carriers": "holes"}, "method": {"name": "Boltzmann equation at a constant relaxation time, on HSE06's bands with spin–orbit coupling, as our own script fitted them to its levels and r²SCAN's", "program": "The DFT code and BoltzTraP2 26.3.1", "known_error": "In our only tests with gaps over 1 eV in r²SCAN, on three oxides and TiCoSb, whose gaps reach 2.2 eV, it fell short of all 14 measured coefficients, typically by a third."}, "notes": ["BoltzTraP2 interpolated the bands from 428 k-points that symmetry leaves distinct, and misses further points near the edges by about 1 meV.", "Each mass is that of one parabolic band with as many holes and the same conductivity or Seebeck coefficient.", "The values without an axis are for grains of all orientations side by side. In so low a symmetry the axes are the conductivity's principal ones, which are found anew at each doping and temperature.", "While one sign of carrier conducts, the coefficient depends on how the relaxation time changes with energy, and not on its length. The second set of values has scattering in proportion to the density of states, which in doped crystals missed measurements by more, nearly always falling short, and sometimes had the wrong sign.", "The highest power factor is sought among the dopings of 10¹⁷ to 10²¹ per cm³ that give the coefficient the carriers' own sign, and leave the Fermi level within 0.5 eV of the gap.", "Doping only moves the Fermi level in the static crystal's bands, which is crude at 10²¹ per cm³. Phonon drag and polarons are left out, and whether the crystal can be so doped or so heated isn't calculated.", "The remaining notes are on the crystal's structure and ground state.", "The gap of an oxide of Zn, Cd, In or tetravalent Sn in r²SCAN is often half the real one."], "caution": "Some of these results are doubtful; see the notes after them.", "structure": {"cell": {"a": 12.029, "b": 4.027, "c": 7.359, "beta": 122.38}, "sites": [["Ba", "4i", 0.4535, 0, 0.7087], ["Zn", "4i", 0.1951, 0, 0.0826], ["P", "4i", 0.1927, 0, 0.7348], ["O", "2a", 0, 0, 0]], "relaxed_in": "r²SCAN", "starting_structure": "a calculated one from the Open Quantum Materials Database"}, "values": {"net_doping_per_cm3": [1e+18, 1e+19, 1e+20, 1e+21], "seebeck_coefficient_microvolt_per_K": {"300 K": [519, 332, 198, 74], "600 K": [680, 483, 294, 119], "900 K": [735, 537, 341, 152]}, "seebeck_coefficient_with_scattering_by_density_of_states_microvolt_per_K": {"300 K": [392, 201, 62, 47], "600 K": [542, 347, 173, 78], "900 K": [632, 435, 248, 104]}, "seebeck_coefficient_by_axis_microvolt_per_K": {"best conducting": {"300 K": [451, 259, 259, 79], "600 K": [719, 521, 322, 124], "900 K": [751, 553, 354, 156]}, "second": {"300 K": [622, 432, 113, 51], "600 K": [600, 404, 225, 95], "900 K": [681, 484, 292, 128]}, "third": {"300 K": [486, 294, 140, 57], "600 K": [624, 427, 241, 108], "900 K": [704, 507, 315, 160]}}, "conductivity_over_relaxation_time_1e18_per_ohm_m_s": {"300 K": [0.036, 0.36, 3.3, 32], "600 K": [0.032, 0.32, 3.1, 29], "900 K": [0.029, 0.29, 2.8, 26]}, "conductivity_over_relaxation_time_by_axis_1e18_per_ohm_m_s": {"best conducting": {"300 K": [0.05, 0.47, 5.5, 76], "600 K": [0.062, 0.63, 6.5, 69], "900 K": [0.063, 0.63, 6.4, 62]}, "second": {"300 K": [0.04, 0.41, 2.9, 12], "600 K": [0.022, 0.22, 1.9, 11], "900 K": [0.015, 0.14, 1.4, 9.7]}, "third": {"300 K": [0.02, 0.19, 1.5, 6.7], "600 K": [0.012, 0.11, 1.0, 6.5], "900 K": [0.0084, 0.083, 0.8, 6.2]}}, "undoped_seebeck_coefficient_microvolt_per_K": {"900 K": -420}, "undoped_seebeck_coefficient_with_scattering_by_density_of_states_microvolt_per_K": {"900 K": -885}, "undoped_seebeck_coefficient_by_axis_microvolt_per_K": {"best conducting": {"900 K": -378}, "second": {"900 K": -526}, "third": {"900 K": -498}}, "undoped_conductivity_over_relaxation_time_1e18_per_ohm_m_s": {"900 K": 0.00033}, "undoped_conductivity_over_relaxation_time_by_axis_1e18_per_ohm_m_s": {"best conducting": {"900 K": 0.00068}, "second": {"900 K": 0.00018}, "third": {"900 K": 0.00013}}, "undoped_carriers_of_each_sign_per_cm3": {"900 K": 3000000000000000.0}, "fermi_level_below_the_valence_band_top_eV": {"300 K": [-0.08, -0.01, 0.06, 0.19], "600 K": [-0.24, -0.12, 0.0, 0.17], "900 K": [-0.44, -0.26, -0.07, 0.15]}, "conductivity_mass_in_electron_masses": {"300 K": [0.77, 0.79, 0.85, 0.89], "600 K": [0.88, 0.88, 0.9, 0.98], "900 K": [0.98, 0.98, 0.99, 1.1]}, "seebeck_mass_in_electron_masses": {"300 K": [1.2, 1.3, 2.0, 2.5], "600 K": [2.1, 2.1, 2.3, 2.2], "900 K": [2.2, 2.2, 2.2, 2.1]}, "highest_power_factor_over_relaxation_time_1e10_W_per_m_K2_s": {"300 K": 21, "600 K": 44, "900 K": 61}, "doping_at_that_power_factor_per_cm3": {"300 K": 4e+20, "600 K": 6e+20, "900 K": 8e+20}, "seebeck_coefficient_at_that_power_factor_microvolt_per_K": {"300 K": 123, "600 K": 159, "900 K": 174}, "gap_of_these_bands_eV": 1.61}, "ground_state": {"method": "r²SCAN", "program": "dft", "energy_above_hull_meV_per_atom": 15, "magnetic_order": "none"}, "notes_on_the_results": {"notes": ["The bands are r²SCAN's, corrected by a fit to HSE06's own levels at 60 k-points. Near the edges the fit misses a point that is left out of it by about 2 meV, on average.", "The bands have a gap of 1.61 eV, against a gap of 1.17 eV in r²SCAN with spin–orbit coupling.", "Within 0.3 eV of their top, the valence bands have maxima at Γ (one valley) and at Γ (one valley, 0.12 eV lower).", "The undoped values hang on the gap, and the coefficient above all on the assumption that electrons and holes have the same relaxation time. At 900 K they hold only for a perfect crystal, since a real one's defects can outnumber so few carriers. At 900 K the coefficient can be tens of μV/K off, since the sums count no state over 18 kT from the Fermi level. At 300 and 600 K the gap is too wide for the sums to give them."]}, "run_times": {"this_property": ["r²SCAN+SOC single point with band energies, 5 runs (7 atoms, 60 k-points): from 8 s (bands at 15 k-points) to 27 s (bands at 136 k-points) on 16 vCPUs (Intel Xeon), summing to 79 s.", "Gaussian-process model of a hybrid's correction to the bands, 3 runs: 1 to 2 s each on 4 vCPUs (Intel Xeon), summing to 5 s.", "HSE06+SOC single point with band energies, 2 runs (7 atoms, 45 k-points, light settings): 78 s (bands at 20 k-points) and 1.8 min (bands at 25 k-points) on 16 vCPUs (Intel Xeon).", "BoltzTraP2, band interpolation and Boltzmann transport (7 atoms, 6 bands, 428 irreducible k-points): 6 s on 4 vCPUs (Intel Xeon).", "BoltzTraP2, band interpolation and search for valleys (7 atoms, 6 bands, 428 irreducible k-points): 5 s on 4 vCPUs (Intel Xeon).", "Together these used 72 vCPU-minutes."]}}